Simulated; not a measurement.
{"formula": "ScHf5C6", "space_group": "C2/m", "property": "optical response and colour of a metal", "method": {"name": "r²SCAN", "program": "dft", "known_error": "In our tests on 21 metals, its reflectance near 633 nm missed the measured one by 4 percentage points in the median, but by 19 to 28 in copper, TiN and AuAl₂, and in an earlier test by 38 in VN."}, "notes": ["The spectrum is that of independent particles, without local fields or spin–orbit coupling. The free electrons' damping isn't calculated, but taken as 0.1 eV. The transitions between bands are smeared by 0.1 eV, and their lifetimes, which would smooth peaks and dips, are left out.", "A reflectance is a flat surface's at normal incidence, and the colour is that of its mirror reflection in daylight. They and ε are means over polarisations. The film is free-standing and has that mean ε, and the sunlight is AM1.5G. The sphere is far smaller than the wavelength, and a value for a range is a mean over photon energy.", "The lowest plasmon is taken as the first energy at which ε₁ rises through zero with an ε₂ under 2, or under 5 if that zero is sharp. The strongest peak of energy loss can lie far higher. Over 8 eV ε₁ often grazes zero, so the plasmon can be many eV wide, and another zero could have counted. Its energy hasn't been tested against measurement."], "structure": {"cell": {"a": 5.687, "b": 9.848, "c": 5.685, "beta": 109.49}, "sites": [["Sc", "2a", 0, 0, 0], ["Hf", "2d", 0, 0.5, 0.5], ["Hf", "4g", 0, 0.3329, 0], ["Hf", "4h", 0, 0.1658, 0.5], ["C", "4i", 0.253, 0, 0.7473], ["C", "8j", 0.2475, 0.3314, 0.7482]], "relaxed_in": "r²SCAN", "starting_structure": "a calculated one from the Alexandria database"}, "values": {"unscreened_plasma_energy_of_free_electrons_eV": 4.48, "polarisation_of_plasmon_and_onset": "none, as they are those of the mean ε", "lowest_plasmon_eV": 16.07, "interband_onset_eV": null, "reflectance_percent": {"450 nm": 38, "550 nm": 44, "633 nm": 49, "650 nm": 50}, "permittivity_at_633_nm": {"ε1": -1.8, "ε2": 13}, "interband_ε2": {"0.5 eV": 37, "0.75 eV": 33, "1 eV": 28, "1.25 eV": 23, "1.5 eV": 16, "2 eV": 12, "3 eV": 8.1, "5 eV": 7.1}, "plasmonic_quality_−ε1/ε2_at_633_nm": 0.14, "colour_CIELAB": {"L*": 73, "a*": 1, "b*": 8, "C*": 8}, "sunlight_absorbed_by_an_opaque_piece_percent": 46, "daylight_through_a_10_nm_film_percent": 38, "width_of_hyperbolic_range_eV": 0.0, "absorption_of_a_small_sphere_in_water_um2_per_um3": {"400 to 700 nm": 22, "700 to 1350 nm": 7.3}, "mean_interband_ε2_from_800_to_2500_nm": 27}, "ground_state": {"method": "r²SCAN", "program": "dft", "energy_above_hull_meV_per_atom": 21, "magnetic_order": "none"}, "notes_on_the_results": {"notes": ["The mean ε₁ first rises through zero at 2.36 eV, but with an ε₂ of 10 that is too damped to count as a plasmon. The lowest zero that is sharp, or has little loss, is the plasmon at 16.07 eV.", "The mean ε₂ of the transitions between bands is already over 1 at 0.3 eV, the lowest energy that is looked at, so no onset is given. A clear window, in which it stays under 1 just above the plasmon, is looked for only where the plasmon lies under 5 eV.", "The absorption of a small sphere of it in water has no strong, clear peak between 0.5 and 5 eV. The sphere's plasmon needs ε₁ near −3.5 and a small ε₂.", "From 7.61 eV to 7.71 eV, ε₁ is negative for one polarisation and positive for another, and that is the widest of several such stretches. But to count as hyperbolic it has to be larger in size than ε₂ in both, and no such range is 0.05 eV wide. Within that stretch it comes nearest at 7.65 eV, where ε is −0.23 + 7.7i along b and 0.27 + 7.7i nearly perpendicular to the bc plane."]}, "run_times": {"this_property": ["r²SCAN single point with independent-particle optics (12 atoms, 448 k-points, 162 bands, k·p interpolation between the k-points): 54 s on 16 vCPUs (AMD EPYC)."]}}